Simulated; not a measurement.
{"series": "Ions by the loss of NH3 from TiFₙ(NH3), in the gas", "what_changes": "the number of F ligands, n", "about": "These values are gathered from the members' own records, and the series may have further members that aren't given here. A pair of members is compared in the methods that have both. The methods disagree on it if two put it in opposite orders, each by more than any stated margin, and it's otherwise too close to tell if one is within that margin. Signs are counted likewise. A percentage is null where the mean size is within the margin. Agreement between methods doesn't show that they're right.", "quantities": [{"quantity": "the threshold at 0 K of dissociative ionisation, in eV", "methods_and_checks": ["A threshold is the least energy that an electron has to bring for the parts at rest, with no barrier or resonance calculated, and a negative one means that the step gives out energy. Single points in PySCF, in a triple-zeta basis with diffuse functions (quadruple zeta for CCSD(T)), on ωB97X-D3(BJ) structures, with a shared spin–orbit shift and, unless the value is vertical, zero-point energy. A member may never have been made. Each ion has the lowest form that any start reached. Other isomers weren't searched for, and may lie lower. The check that follows covers only the members that are marked as within it. On 16 measured thresholds of dissociative ionisation (of halomethanes, three hydrides and three carbonyls), ωB97M-V is off by a mean of 0.25 eV (2.1%), which passes the limit of 3% that was set beforehand, as do its trends."], "members": [{"member": "e⁻ + Ti(NH3) → Ti⁺ + NH3 + 2 e⁻", "note": "ωB97M-V is 0.50 eV from CCSD(T) for this value, so the main value is unsure.", "ωB97M-V": 7.22, "PBE0-D3(BJ)": 7.2, "r²SCAN-D4": 7.07, "B2GP-PLYP-D3(BJ)": 7.42, "CCSD(T)": 7.71}, {"member": "e⁻ + TiF(NH3) → TiF⁺ + NH3 + 2 e⁻", "note": "The methods disagree on the spin of TiF(NH3): the doublet is lower in ωB97M-V, by up to 0.09 eV. The relaxed TiF(NH3) is taken as the quartet in every method.", "ωB97M-V": 7.69, "PBE0-D3(BJ)": 7.98, "r²SCAN-D4": 8.14, "B2GP-PLYP-D3(BJ)": 7.83, "CCSD(T)": 7.87}, {"member": "e⁻ + TiF2(NH3) → TiF2⁺ + NH3 + 2 e⁻", "ωB97M-V": 9.05, "PBE0-D3(BJ)": 9.13, "r²SCAN-D4": 9.05, "B2GP-PLYP-D3(BJ)": 9.1, "CCSD(T)": 9.13}, {"member": "e⁻ + TiF3(NH3) → TiF3⁺ + NH3 + 2 e⁻", "ωB97M-V": 10.49, "PBE0-D3(BJ)": 10.35, "r²SCAN-D4": 9.9, "B2GP-PLYP-D3(BJ)": 10.4, "CCSD(T)": 10.46}, {"member": "e⁻ + TiF4(NH3) → TiF4⁺ + NH3 + 2 e⁻", "ωB97M-V": 15.13, "PBE0-D3(BJ)": 15.04, "r²SCAN-D4": 15.08, "B2GP-PLYP-D3(BJ)": 15.17, "CCSD(T)": 15.27}], "agreement": {"margin": 0.05, "all methods": {"on_each_member's_sign": {"agree": 5, "disagree": 0}, "on_each_pair's_order": {"agree": 10, "disagree": 0}}, "PBE0-D3(BJ) against ωB97M-V": {"on_each_member's_sign": {"agree": 5, "disagree": 0}, "on_each_pair's_order": {"agree": 10, "disagree": 0}, "mean_difference": 0.024, "mean_absolute_difference_as_percent_of_the_mean_size": 1.3, "mean_absolute_difference_in_changes_between_members_as_percent_of_their_mean_size": 5.5}, "r²SCAN-D4 against ωB97M-V": {"on_each_member's_sign": {"agree": 5, "disagree": 0}, "on_each_pair's_order": {"agree": 10, "disagree": 0}, "mean_difference": -0.068, "mean_absolute_difference_as_percent_of_the_mean_size": 2.5, "mean_absolute_difference_in_changes_between_members_as_percent_of_their_mean_size": 12.0}, "B2GP-PLYP-D3(BJ) against ωB97M-V": {"on_each_member's_sign": {"agree": 5, "disagree": 0}, "on_each_pair's_order": {"agree": 10, "disagree": 0}, "mean_difference": 0.068, "mean_absolute_difference_as_percent_of_the_mean_size": 1.0, "mean_absolute_difference_in_changes_between_members_as_percent_of_their_mean_size": 3.7}, "CCSD(T) against ωB97M-V": {"on_each_member's_sign": {"agree": 5, "disagree": 0}, "on_each_pair's_order": {"agree": 10, "disagree": 0}, "mean_difference": 0.172, "mean_absolute_difference_as_percent_of_the_mean_size": 1.9, "mean_absolute_difference_in_changes_between_members_as_percent_of_their_mean_size": 6.1}}}, {"quantity": "the threshold at 0 K of dissociative attachment, with the electron on what remains, in eV", "methods_and_checks": ["A threshold is the least energy that an electron has to bring for the parts at rest, with no barrier or resonance calculated, and a negative one means that the step gives out energy. Single points in PySCF, in a triple-zeta basis with diffuse functions (quadruple zeta for CCSD(T)), on ωB97X-D3(BJ) structures, with a shared spin–orbit shift and, unless the value is vertical, zero-point energy. A member may never have been made. Each ion has the lowest form that any start reached. Other isomers weren't searched for, and may lie lower. Thresholds of attachment aren't checked against measurements."], "members": [{"member": "e⁻ + Ti(NH3) → Ti⁻ + NH3", "ωB97M-V": 0.56, "PBE0-D3(BJ)": 0.4, "r²SCAN-D4": 0.13, "B2GP-PLYP-D3(BJ)": 0.72, "CCSD(T)": 0.73}, {"member": "e⁻ + TiF(NH3) → TiF⁻ + NH3", "note": "The methods disagree on the spin of TiF(NH3): the doublet is lower in ωB97M-V, by up to 0.09 eV. The relaxed TiF(NH3) is taken as the quartet in every method.", "ωB97M-V": -0.1, "PBE0-D3(BJ)": 0.18, "r²SCAN-D4": 0.28, "B2GP-PLYP-D3(BJ)": 0.03, "CCSD(T)": -0.14}, {"member": "e⁻ + TiF2(NH3) → TiF2⁻ + NH3", "ωB97M-V": 0.13, "PBE0-D3(BJ)": 0.39, "r²SCAN-D4": 0.35, "B2GP-PLYP-D3(BJ)": 0.22, "CCSD(T)": 0.15}, {"member": "e⁻ + TiF3(NH3) → TiF3⁻ + NH3", "note": "In the reference determinant of CCSD(T), TiF3⁻ is a mixture of spins (⟨S²⟩ is 0.57, against 0.00 for a pure singlet), which makes CCSD(T) less sure.", "ωB97M-V": -0.04, "PBE0-D3(BJ)": 0.1, "r²SCAN-D4": 0.0, "B2GP-PLYP-D3(BJ)": 0.12, "CCSD(T)": 0.08}, {"member": "e⁻ + TiF4(NH3) → TiF4⁻ + NH3", "ωB97M-V": -1.01, "PBE0-D3(BJ)": -0.83, "r²SCAN-D4": -0.39, "B2GP-PLYP-D3(BJ)": -0.86, "CCSD(T)": -0.84}], "agreement": {"margin": 0.05, "all methods": {"on_each_member's_sign": {"agree": 3, "disagree": 1, "too_close_to_tell": 1}, "on_each_pair's_order": {"agree": 7, "disagree": 3}}, "PBE0-D3(BJ) against ωB97M-V": {"on_each_member's_sign": {"agree": 3, "disagree": 1, "too_close_to_tell": 1}, "on_each_pair's_order": {"agree": 8, "disagree": 1, "too_close_to_tell": 1}, "mean_difference": 0.14, "mean_absolute_difference_as_percent_of_the_mean_size": 55.4, "mean_absolute_difference_in_changes_between_members_as_percent_of_their_mean_size": 29.7}, "r²SCAN-D4 against ωB97M-V": {"on_each_member's_sign": {"agree": 3, "disagree": 1, "too_close_to_tell": 1}, "on_each_pair's_order": {"agree": 7, "disagree": 3}, "mean_difference": 0.166, "mean_absolute_difference_as_percent_of_the_mean_size": 91.8, "mean_absolute_difference_in_changes_between_members_as_percent_of_their_mean_size": 72.4}, "B2GP-PLYP-D3(BJ) against ωB97M-V": {"on_each_member's_sign": {"agree": 3, "disagree": 0, "too_close_to_tell": 2}, "on_each_pair's_order": {"agree": 10, "disagree": 0}, "mean_difference": 0.138, "mean_absolute_difference_as_percent_of_the_mean_size": 37.5, "mean_absolute_difference_in_changes_between_members_as_percent_of_their_mean_size": 5.0}, "CCSD(T) against ωB97M-V": {"on_each_member's_sign": {"agree": 4, "disagree": 0, "too_close_to_tell": 1}, "on_each_pair's_order": {"agree": 10, "disagree": 0}, "mean_difference": 0.088, "mean_absolute_difference_as_percent_of_the_mean_size": 28.3, "mean_absolute_difference_in_changes_between_members_as_percent_of_their_mean_size": 16.9}}}]}